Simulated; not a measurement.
{"conductor": "Cu (fcc)", "boundary": "Σ5 (310)[001] symmetric tilt boundary", "disorientation_deg": 36.9, "guest": "Mg", "series": ["The resistance that guests add to the Σ5 (310)[001] symmetric tilt boundary of Cu (fcc)", "The resistance that Mg adds to conductors' grain boundaries"], "method": "Landauer transmission at zero bias between two semi-infinite perfect crystals, from plane-wave PAW DFT in our DFT code, in r²SCAN, PBEsol and LAK (the meta-GGA of Lebeda, Aschebrock and Kümmel), all on one structure. The junction's potential comes from a slab of 84 atoms, with about 15 Å or more of each crystal, k-points that span 38 Å or more, a Gaussian smearing of 0.1 eV and no search for lower electronic states. Each crystal's potential comes from a bulk run of its own. The plane waves fade out smoothly around 450 eV in r²SCAN, 360 eV in PBEsol and 570 eV in LAK. The conductance per area, G, is averaged over the electrons' energies at 300 K, with the atoms at rest, and is summed over 1,218 inequivalent k-points in r²SCAN, which the program refined. With G₁ and G₂ the perfect crystals' ballistic conductances, the specific resistance is 1/G − (1/G₁ + 1/G₂)/2, a formula that takes the arriving electrons' directions to be randomised. 1 fΩ m² is 10⁻¹⁵ Ω m². Those sizes and methods are of the cell with 4.95 guests per nm². The clean boundary has the same cutoffs, in its own repeat.", "structure_found_by": "The clean boundary is flat, ordered and at 0 K. 1,189 trials on interatomic potentials, ranked by the learned potential PET-MAD, proposed its forms. r²SCAN relaxed the best in a periodic bicrystal, whose boundaries are about 12 Å apart, and this is the lowest that ended soundly, or the simplest that ties with it. It was then set between two perfect crystals at r²SCAN's lattice, which were held at the offset of that bicrystal's grains, and r²SCAN relaxed the 17 Å between them again, in a slab with about 7 Å or more of each. At 1.24 guests per nm², a learned potential proposed the guest's sites, r²SCAN relaxed 7 of them, and the lowest sound one was taken. Each denser cell starts from that site in a smaller repeat, with no new search, so it needn't be the lowest form at its coverage, and whether it would form wasn't calculated. Every cell was relaxed as a bicrystal with guests at one of its two boundaries, whose grains could part and slide, and then between perfect crystals as the clean one was. The guests are an ordered array, and not a random one. The dilute guest had no moment over 0.1 μB, so no cell has spin.", "tests": "On 15 ordered grain boundaries in 11 conductors, 25 Å of each crystal in the slab changed the resistance by at most 0.5%. Relaxing a region about 10 Å thicker around each of those boundaries changed its resistance by at most 2%. As a second code, SIESTA with TBtrans repeated 200 of our smaller ordered boundaries in PBEsol, on the same structures and by the same formula. Of those, 95 had a guest, and 183 were drawn at random. It gave no result on 2 more. Our DFT code's whole resistance differed from SIESTA's by a median 1.3%, and by at most 20%. In seven null tests, in which the guest was the host's own atom in a shaken supercell, the resistance came within 1.5% of the clean boundary's, and our margin for a real change is twice that. Without the refined run, what the guests add in the main method moved by a median 0.2% of the clean boundary's resistance, and by at most 3%, in 51 cells of 19 cases. A null test at copper's coherent twin was then 3.6% off, so without that run the margin is 7% at a boundary that reflects under a tenth.", "lab_check": "We found no usable measurement of what a known amount of an impurity adds to a boundary's resistance. On elemental metals' clean boundaries this method missed its lab check, as in earlier studies, since real polycrystals resisted up to several times as much.", "the_dilute_site": {"about": "In r²SCAN, PBEsol and RPBE, on r²SCAN's structures, scaled to each method's lattice, at a fixed length and at 0 K. A negative energy favours the boundary over the guest's lowest site in the bulk. In 20 tests, twice the area moved such an energy by about 0.04 eV on average (3 to 6% of the mean size), and by 0.2 eV at most. The lab check above isn't of these energies.", "sort": "in place of Cu", "distance_from_the_boundary's_plane_A": 0.0, "segregation_energy_eV": {"r²SCAN": -0.93, "PBEsol": -0.96, "RPBE": -0.79}}, "by_coverage": [{"guests_per_nm2": 1.24, "guests'_spacing_along_their_rows_and_between_those_A": [9.1, 8.8], "doubts": ["Some of these results are doubtful; see the notes after them."], "results": {"r²SCAN": {"specific_resistance_fOhm_m2": 0.148, "conductance_per_fOhm_m2": 0.9788, "perfect_crystal's_ballistic_conductance_per_fOhm_m2": 1.15, "percent_of_channels_reflected": 14.5, "program's_estimate_of_the_k_sum's_error_in_the_conductance_percent": 0.6}, "PBEsol": {"specific_resistance_fOhm_m2": 0.148, "conductance_per_fOhm_m2": 0.9814, "perfect_crystal's_ballistic_conductance_per_fOhm_m2": 1.15, "percent_of_channels_reflected": 14.5, "program's_estimate_of_the_k_sum's_error_in_the_conductance_percent": 0.6}, "LAK": {"specific_resistance_fOhm_m2": 0.151, "conductance_per_fOhm_m2": 0.9737, "perfect_crystal's_ballistic_conductance_per_fOhm_m2": 1.14, "percent_of_channels_reflected": 14.7, "program's_estimate_of_the_k_sum's_error_in_the_conductance_percent": 0.5}}, "clean_boundary's_specific_resistance_fOhm_m2": {"r²SCAN": 0.153, "PBEsol": 0.151, "LAK": 0.157}, "added_resistance_fOhm_m2": {"r²SCAN": -0.004, "PBEsol": -0.004, "LAK": -0.006}, "added_as_percent_of_the_clean": {"r²SCAN": -3, "PBEsol": -2, "LAK": -4}, "agreement": "The change is within our margin of 3% in some of the methods.", "in_r²SCAN": {"guest's_neighbours_within_1.25_times_its_shortest_bonds_A": {"Cu": [2.68, 2.68, 2.7, 2.7, 2.71, 2.71, 2.85, 2.85, 2.85, 2.85, 2.88, 2.88, 2.88, 2.88]}, "widening_over_the_clean_boundary_A": 0.05, "grains'_slide_from_the_start_A": 0.0, "largest_change_in_a_distance_under_3.5_A_from_the_start_A": 0.02, "guest's_Bader_charge_e": 1.6}, "notes_on_the_results": {"doubts": ["In r²SCAN and PBEsol and LAK this cell or the clean one lacks the second, refined self-consistent run, so their difference is less sure."]}}, {"guests_per_nm2": 2.47, "guests'_spacing_along_their_rows_and_between_those_A": [6.7, 6.1], "doubts": ["Some of these results are doubtful; see the notes after them."], "results": {"r²SCAN": {"specific_resistance_fOhm_m2": 0.151, "conductance_per_fOhm_m2": 0.9755, "perfect_crystal's_ballistic_conductance_per_fOhm_m2": 1.14, "percent_of_channels_reflected": 14.7, "program's_estimate_of_the_k_sum's_error_in_the_conductance_percent": 0.6}, "PBEsol": {"specific_resistance_fOhm_m2": 0.15, "conductance_per_fOhm_m2": 0.9786, "perfect_crystal's_ballistic_conductance_per_fOhm_m2": 1.15, "percent_of_channels_reflected": 14.7, "program's_estimate_of_the_k_sum's_error_in_the_conductance_percent": 0.6}, "LAK": {"specific_resistance_fOhm_m2": 0.152, "conductance_per_fOhm_m2": 0.972, "perfect_crystal's_ballistic_conductance_per_fOhm_m2": 1.14, "percent_of_channels_reflected": 14.8, "program's_estimate_of_the_k_sum's_error_in_the_conductance_percent": 0.5}}, "clean_boundary's_specific_resistance_fOhm_m2": {"r²SCAN": 0.153, "PBEsol": 0.151, "LAK": 0.157}, "added_resistance_fOhm_m2": {"r²SCAN": -0.002, "PBEsol": -0.001, "LAK": -0.005}, "added_as_percent_of_the_clean": {"r²SCAN": -1, "PBEsol": -1, "LAK": -3}, "agreement": "The change is within our margin of 3% in every method.", "in_r²SCAN": {"guest's_neighbours_within_1.25_times_its_shortest_bonds_A": {"Cu": [2.68, 2.68, 2.7, 2.7, 2.7, 2.7, 2.86, 2.86, 2.86, 2.86, 2.9, 2.9, 2.9, 2.9]}, "widening_over_the_clean_boundary_A": 0.09, "grains'_slide_from_the_start_A": 0.0, "largest_change_in_a_distance_under_3.5_A_from_the_start_A": 0.22, "guest's_Bader_charge_e": 1.6}, "notes_on_the_results": {"doubts": ["In r²SCAN and PBEsol and LAK this cell or the clean one lacks the second, refined self-consistent run, so their difference is less sure."]}}, {"guests_per_nm2": 4.95, "guests'_spacing_along_their_rows_and_between_those_A": [3.6, 5.6], "doubts": ["Some of these results are doubtful; see the notes after them."], "results": {"r²SCAN": {"specific_resistance_fOhm_m2": 0.153, "conductance_per_fOhm_m2": 0.9745, "perfect_crystal's_ballistic_conductance_per_fOhm_m2": 1.15, "percent_of_channels_reflected": 14.9, "program's_estimate_of_the_k_sum's_error_in_the_conductance_percent": 0.5}, "PBEsol": {"specific_resistance_fOhm_m2": 0.151, "conductance_per_fOhm_m2": 0.9781, "perfect_crystal's_ballistic_conductance_per_fOhm_m2": 1.15, "percent_of_channels_reflected": 14.8, "program's_estimate_of_the_k_sum's_error_in_the_conductance_percent": 0.5}, "LAK": {"specific_resistance_fOhm_m2": 0.156, "conductance_per_fOhm_m2": 0.97, "perfect_crystal's_ballistic_conductance_per_fOhm_m2": 1.14, "percent_of_channels_reflected": 15.1, "program's_estimate_of_the_k_sum's_error_in_the_conductance_percent": 0.5}}, "clean_boundary's_specific_resistance_fOhm_m2": {"r²SCAN": 0.153, "PBEsol": 0.151, "LAK": 0.157}, "added_resistance_fOhm_m2": {"r²SCAN": 0.0, "PBEsol": 0.0, "LAK": -0.001}, "added_as_percent_of_the_clean": {"r²SCAN": 0, "PBEsol": 0, "LAK": -1}, "agreement": "The change is within our margin of 3% in every method.", "in_r²SCAN": {"guest's_neighbours_within_1.25_times_its_shortest_bonds_A": {"Cu": [2.65, 2.65, 2.69, 2.69, 2.69, 2.69, 2.89, 2.89, 2.89, 2.89, 2.89, 2.89, 2.96, 2.96]}, "widening_over_the_clean_boundary_A": 0.21, "grains'_slide_from_the_start_A": 0.0, "largest_change_in_a_distance_under_3.5_A_from_the_start_A": 0.13, "guest's_Bader_charge_e": 1.6}, "notes_on_the_results": {"doubts": ["In r²SCAN and PBEsol and LAK this cell or the clean one lacks the second, refined self-consistent run, so their difference is less sure."]}}], "the_boundary": {"about": "In r²SCAN, for the clean boundary in the periodic bicrystal. A bond joins atoms within 3.05 Å. An atom is disturbed if its neighbours lie, as a root mean square, over a tenth of the shortest bond from their places in either grain.", "lattice_constants_A": [3.576, 3.576, 3.576], "energy_J_m2": 0.972, "excess_volume_A3_per_A2": 0.33, "repeat's_area_A2": 20.2, "the_boundary's_plane_is": "a mirror", "disturbed_atoms_per_nm2": 29.7, "net_bonds_missing_per_nm2": 14.8, "shortest_distances_A": {"bicrystal": {"Cu–Cu": 2.29}, "bulk": {"Cu–Cu": 2.53}}}, "structure_at_4.95_guests_per_nm2": {"guest's_place_among_the_atoms_between_counted_from_0": 14, "repeat_in_the_plane_A": [[3.5757, 0.0, 0.0], [0.0, 5.6536, 0.0]], "lower_crystal": {"fills_the_heights_below_A": 2.967, "vectors_A": [[-3.5757, 0.0, 0.0], [0.0, -5.6536, 0.0], [1.7878, -1.6961, 0.5654]], "atoms_A": [["Cu", 0.895, 0.854, 5.512]]}, "atoms_between_A": [["Cu", 0.895, 1.986, 3.249], ["Cu", 2.683, 0.29, 3.808], ["Cu", 0.895, 4.245, 4.376], ["Cu", 2.683, 2.549, 4.946], ["Cu", 0.895, 0.852, 5.506], ["Cu", 2.683, 4.816, 6.06], ["Cu", 0.895, 3.114, 6.631], ["Cu", 2.683, 1.411, 7.207], ["Cu", 0.895, 5.374, 7.769], ["Cu", 2.683, 3.699, 8.302], ["Cu", 0.895, 1.958, 8.884], ["Cu", 2.683, 0.286, 9.512], ["Cu", 0.895, 4.249, 10.035], ["Cu", 2.683, 2.566, 10.459], ["Mg", 0.895, 0.972, 11.672], ["Cu", 2.683, 4.665, 11.673], ["Cu", 2.683, 2.566, 12.887], ["Cu", 0.895, 4.249, 13.311], ["Cu", 2.683, 0.286, 13.834], ["Cu", 0.895, 1.958, 14.461], ["Cu", 2.683, 3.699, 15.043], ["Cu", 0.895, 5.374, 15.576], ["Cu", 2.683, 1.411, 16.138], ["Cu", 0.895, 3.114, 16.714], ["Cu", 2.683, 4.817, 17.285], ["Cu", 0.895, 0.852, 17.839], ["Cu", 2.683, 2.549, 18.399], ["Cu", 0.895, 4.245, 18.97], ["Cu", 2.683, 0.291, 19.537], ["Cu", 0.895, 1.987, 20.097]], "upper_crystal": {"fills_the_heights_above_A": 20.378, "vectors_A": [[3.5757, 0.0, 0.0], [0.0, 5.6536, 0.0], [-1.7878, 1.6961, 0.5654]], "atoms_A": [["Cu", 2.683, 4.812, 17.268]]}}, "run_times": ["r²SCAN relaxation between two leads, in our DFT code (54 atoms): 11 s on one H200.", "r²SCAN relaxation of a bicrystal and its third vector, in our DFT code, 2 runs (80 to 160 atoms): 76 to 398 s each on 32 vCPUs (AMD EPYC, Intel Xeon).", "r²SCAN relaxation of a bicrystal and its third vector, in our DFT code, 2 runs (80 to 160 atoms): 12 s each on one H200.", "r²SCAN relaxation between two leads, in our DFT code, 3 runs (54 to 216 atoms): 42 to 1,193 s each on 32 vCPUs (AMD EPYC, Intel Xeon).", "r²SCAN transmission in our DFT code, 2 runs (84 to 336 atoms): 52 to 403 s each on one H100.", "PBEsol transmission in our DFT code (336 atoms): 441 s on one H100.", "LAK transmission in our DFT code (336 atoms): 548 s on one H100.", "PBEsol transmission in our DFT code, 3 runs (84 to 168 atoms): 1,316 to 2,933 s each on 32 vCPUs (Intel Xeon).", "LAK transmission in our DFT code, 3 runs (84 to 168 atoms): 2,194 to 3,727 s each on 32 vCPUs (AMD EPYC, Intel Xeon).", "r²SCAN transmission in our DFT code, 2 runs (84 to 168 atoms): 1,488 to 1,503 s each on 32 vCPUs (AMD EPYC, Intel Xeon).", "r²SCAN relaxation of a bicrystal and its third vector, in our DFT code, 2 runs (40 atoms): 17 to 46 s each on 16 vCPUs (AMD EPYC)."]}